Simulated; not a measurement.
{"formula": "ScHfRhZn", "space_group": "P4mm", "property": "Bader charges", "method": {"name": "r²SCAN, with Bader's analysis of the density", "program": "our DFT code", "known_error": "In our tests on over 100 crystals, our DFT code's and VASP's mean charges of an element differed by 0.01 e in the median, and by about 0.3 e at most, in perchlorates, where our DFT code's match a calculation with all the electrons."}, "notes": ["A Bader charge is not an oxidation state: in a salt it's usually smaller, and in an alloy it also counts how the atoms share the space.", "Our own script averages the atoms' charges, and gives any maximum of the density on a bond between two like atoms of a non-metal or metalloid to those atoms.", "Electrons between the atoms, as in an electride, count as an atom's unless the density has a maximum there.", "The values leave out spin–orbit coupling."], "values": {"mean_charges_e": {"Sc": 1.52, "Hf": 1.44, "Rh": -1.8, "Zn": -1.17}, "mean_basin_volumes_Å3": {"Sc": 11.3, "Hf": 14.5, "Rh": 23.7, "Zn": 20.7}}, "structure": {"cell": {"a": 3.259, "c": 6.611}, "sites": [["Sc", "1a", 0, 0, 0], ["Hf", "1a", 0, 0, 0.4879], ["Rh", "1b", 0.5, 0.5, 0.2557], ["Zn", "1b", 0.5, 0.5, 0.742]], "relaxed_in": "r²SCAN", "starting_structure": "a calculated one from the Alexandria database"}, "ground_state": {"method": "r²SCAN", "program": "our DFT code", "energy_above_hull_meV_per_atom": 33, "magnetic_order": "none"}, "run_times": {"this_property": ["Our DFT code, r²SCAN single point with Bader charges (4 atoms, 2,800 k-points): 37 s on 4 vCPUs (AMD EPYC)."]}}